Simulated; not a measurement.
{"formula": "Rb4ThMo4O16", "space_group": "C2/c", "property": "effective masses", "method": {"name": "r²SCAN without spin–orbit coupling or phonons, as the bare bands' conductivity masses, averaged over each edge's carriers at 300 K", "program": "The DFT code and BoltzTraP2 26.3.1"}, "notes": ["A carrier's mass is the harmonic mean over directions.", "The distance to the next band is the least at one k-point, among the states within 0.1 eV of the edge.", "A density-of-states mass gives the effective density of states at 300 K, and can lie under the conductivity mass where a band isn't parabolic.", "Values are capped at 50 mₑ. A heavier mass is only rough, and the interpolation's noise can make it far too light.", "In reality an actinide's 5f bands are much changed by spin–orbit coupling and by correlation, which are left out, so the figures for any edge that is made of them are only a rough guide.", "Coordinates of k are in the reciprocal axes of the conventional cell.", "The remaining notes are on the crystal's structure and ground state.", "In a wide-gap oxide of Ti, V, Nb, Ta, Mo or W, the gap in r²SCAN is typically 0 to 15% below the measured edge of absorption, by our tests."], "caution": "Some of these results are doubtful; see the notes after them.", "structure": {"cell": {"a": 26.921, "b": 6.39, "c": 11.408, "beta": 114.05}, "sites": [["Rb", "8f", 0.1106, 0.2483, 0.2058], ["Rb", "8f", 0.2253, 0.2523, 0.6494], ["Th", "4e", 0, 0.7475, 0.25], ["Mo", "8f", 0.0509, 0.2453, 0.474], ["Mo", "8f", 0.1637, 0.2176, 0.9182], ["O", "8f", 0.0027, 0.0535, 0.381], ["O", "8f", 0.0318, 0.362, 0.5919], ["O", "8f", 0.0554, 0.4408, 0.3678], ["O", "8f", 0.0911, 0.1583, 0.8393], ["O", "8f", 0.114, 0.1328, 0.5546], ["O", "8f", 0.1806, 0.4221, 0.8389], ["O", "8f", 0.1834, 0.2852, 0.0804], ["O", "8f", 0.1976, 0.01, 0.4051]], "relaxed_in": "r²SCAN", "starting_structure": "a measured one from the Crystallography Open Database"}, "values": {"electron_mass_mₑ": 15, "electron_masses_by_direction_mₑ": {"along b": 7.1, "along c": 17, "normal to the bc plane": "over 50"}, "electron_density_of_states_mass_mₑ": 12, "effective_density_of_conduction_states_at_300_K_per_cm3": 1.1e+21, "conduction_bottom_at": "near k = (1.01, 0, −0.26)", "distance_to_the_next_conduction_band_eV": 0.0, "hole_mass_mₑ": 19, "hole_masses_by_direction_mₑ": {"along b": 13, "at 2° from c": 15, "at 2° from the normal to the bc plane": "over 50"}, "hole_density_of_states_mass_mₑ": 9.0, "effective_density_of_valence_states_at_300_K_per_cm3": 6.8e+20, "valence_top_at": "zone-boundary point k = (1, 0, 0)", "distance_to_the_next_valence_band_eV": 0.0}, "ground_state": {"method": "r²SCAN", "program": "dft", "energy_above_hull_meV_per_atom": 0, "magnetic_order": "none"}, "notes_on_the_results": {"notes": ["The conduction band comes within 0.02 eV of its bottom at the zone-boundary point k = (1, 0, 0) too.", "Electrons, whose edge lies at a point near k = (1.01, 0, −0.26): 7.07 mₑ along b, 16.9 along c and over 1100 normal to the bc plane, with a harmonic mean of 14.9. Their band comes within 0.02 eV of that edge at the zone-boundary point k = (1, 0, 0), where the gap counts as direct. Their density-of-states mass, with all bands and valleys, is 12.2 mₑ. At the edge's own wavevector, the next band lies 0.04 eV higher. Among the states within 0.1 eV of the edge, that vertical distance falls to zero.", "Holes, whose edge lies at the zone-boundary point k = (1, 0, 0): 12.8 mₑ along b, 14.8 at 2° from c and 110 at 2° from the normal to the bc plane, with a harmonic mean of 19.4. Their density-of-states mass, with all bands and valleys, is 9.02 mₑ. At the edge's own wavevector, the next band lies 0.07 eV lower. Among the states within 0.1 eV of the edge, that vertical distance falls to zero."], "on_the_method": {"known_error": "We have no test on bands as narrow as its electrons' and holes', whose masses depend strongly on the functional, and whose real carriers often hop as small polarons."}}, "run_times": {"this_property": ["r²SCAN single point with band energies, 6 runs (50 atoms, 15 k-points): from 12 s (bands at 1 k-point) to 4.1 min (bands at 320 k-points) on 16 vCPUs (AMD EPYC), summing to 10 min.", "BoltzTraP2, band interpolation and Boltzmann transport (50 atoms, 28 bands, 221 irreducible k-points): 6 s on 4 vCPUs (Intel Xeon).", "Together these used 2.7 vCPU-hours."]}}